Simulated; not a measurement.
{"material": "amorphous SiO₂/largely crystalline HfO₂ with an oxide layer of 50% Ba and 50% Mg", "family": "dipole layers between amorphous silica and largely crystalline hafnia", "design": {"dopant": "Ba", "codopant": "Mg", "share": 50}, "added_cations_1e14_per_cm2": {"Ba": 3.63, "Mg": 3.63}, "method": "Learned potentials made this structure. NEP89 quenched the two films, and PET-MAD relaxed them, and then, with every mass set to 25 u, melted the middle of the stack at 5000 K, held it at 3200 K for 4.5 ps, cooled it to 1400 K in 9 ps and then to 100 K, and relaxed it. r²SCAN at 500 eV (PAW, Γ point, dipole correction) then relaxed it for up to 12 steps, towards 0.12 eV/Å. Atoms tagged 0 stayed where the potentials put them, and those tagged 2 moved as one body. The undoped stacks' and crystalline oxides' values were calculated beforehand in the DFT code, with the same PAW files. A threshold shift is the vacuum step of a blank, which is the same stack with a layer of HfO₂, less this stack's.", "check_against_measurements": "This method missed its check: for six elements, differences between mean shifts were 0.32 V off, where 0.25 was allowed and predicting no change gives 0.44. That supports a large change's direction, and not its size. The other quantities are unchecked. No measured shift was compared for Ba.", "limits": "There is no silicon channel, gate metal or fixed charge, and the layer was put at the interface by hand. The potentials have no explicit long-range electrostatics. PET-MAD's energies favour large dipoles more than r²SCAN's do, so it probably exaggerates differences between layers. The slab's free faces can set its gap. The melt's height is fixed by an assumed volume for each oxide, which the added thickness mostly repeats.", "note": "This is one small glass. Its step scatters from glass to glass by 0.6 to 1.2 V, depending on the layer, so only the mean of many is a prediction. A state's shares are as the DFT code divides it among the atoms, and another division would give other shares.", "zero_of_the_shifts": "The blank only adds HfO₂ to HfO₂, which should shift nothing, yet its vacuum step lies 0.26 ± 0.05 V from that of the stack with no layer, for an unknown cause. So the zero of these shifts is unsure by about that much, and those from the blank were mostly more negative than the measured ones.", "threshold_shift_of_all_cells_V": {"mean": -0.983, "standard_error": 0.074, "cells": 128, "mean_from_the_stack_with_no_layer": -0.718}, "r2SCAN": {"vacuum_step_hafnia_less_silica_eV": -0.154, "slab_gap_eV": 3.901, "highest_filled_state_shares": {"O": 0.94, "Si": 0.0, "Hf": 0.05, "Ba": 0.01, "Mg": 0.01}, "lowest_empty_state_shares": {"O": 0.64, "Si": 0.09, "Hf": 0.08, "Ba": 0.16, "Mg": 0.02}, "threshold_shift_V": -0.594, "largest_force_left_eV_per_angstrom": 0.079, "dopants": {"Ba": {"effective_coordination_number": 4.72, "oxygen_bond_angstrom": 2.669, "share_of_its_oxygens_on_Si": 0.56, "share_of_its_oxygens_on_Hf": 0.56}, "Mg": {"effective_coordination_number": 4.48, "oxygen_bond_angstrom": 1.996, "share_of_its_oxygens_on_Si": 0.28, "share_of_its_oxygens_on_Hf": 0.78}}, "Si_O_Si_bridges": 41, "oxygens_on_one_Si": 14, "O_O_bonds": 0}, "structure_from_the_learned_potentials": {"cell_angstrom": [10.5, 10.5, 29.0], "elements": "O Si Si O Si Si O O O O O O O O Si Si O Si O O Si O Si O O O O O O O O O Si Si Si Si O Si O O O O O O O O O Si Si Si O O Si O Si Si Si O O Si O Si O O O O O O O O Si O O O O Hf O Hf Hf O O Hf O O Hf O O O O O O O O O Hf O O O O Hf Hf O Hf Hf Hf O O Hf O Hf O O Hf Hf Hf O Hf O Hf Hf O Hf O O O O O O O O O O O O Hf O O Hf O O Hf Hf O O Ba O Mg O Mg O Mg O O Ba O O Ba O Ba Mg", "tags": "0011110101001001111010101000011110000011100111111000010001011110000010012121122121112112222211121212122112222122222112121111111221211112222112121111111111111111", "positions_angstrom": [[3.792, 8.636, 7.841], [7.759, 6.128, 6.108], [9.809, 1.18, 9.624], [3.333, 7.861, 11.524], [10.499, 8.724, 9.111], [2.362, 9.081, 11.077], [2.529, 9.743, 5.912], [4.008, 5.087, 10.014], [0.84, 8.974, 7.715], [9.612, 7.371, 9.181], [9.82, 1.981, 8.243], [0.315, 0.647, 6.223], [1.089, 8.45, 10.293], [5.934, 2.507, 5.817], [5.158, 8.145, 8.582], [7.895, 3.637, 13.764], [7.936, 6.88, 16.129], [3.216, 0.98, 9.264], [4.157, 1.875, 13.555], [5.305, 6.587, 8.2], [1.012, 0.189, 13.426], [7.894, 6.068, 7.719], [4.594, 5.075, 11.554], [7.062, 10.428, 5.771], [7.992, 3.908, 12.138], [6.581, 5.103, 5.659], [7.075, 1.338, 7.969], [5.059, 8.904, 5.534], [7.426, 7.683, 5.699], [5.383, 8.464, 10.128], [1.8, 9.635, 12.466], [6.01, 1.007, 10.647], [8.043, 3.544, 10.57], [0.003, 4.905, 6.246], [1.467, 10.311, 6.996], [2.9, 5.617, 6.041], [6.392, 8.9, 7.839], [5.436, 4.038, 6.125], [3.491, 5.089, 12.726], [5.376, 3.714, 11.865], [0.955, 3.777, 11.207], [0.161, 3.307, 6.093], [8.515, 2.015, 5.92], [6.739, 3.24, 9.637], [0.691, 1.168, 10.449], [10.473, 6.675, 16.763], [2.994, 2.096, 10.51], [9.001, 7.254, 17.275], [6.118, 1.747, 9.221], [7.073, 1.446, 6.351], [10.377, 5.223, 7.845], [4.625, 1.343, 8.549], [3.629, 8.592, 6.205], [8.806, 4.846, 9.908], [6.535, 8.962, 6.2], [9.963, 1.967, 6.623], [4.356, 5.309, 8.464], [8.774, 2.019, 10.56], [9.2, 5.596, 5.525], [1.488, 2.324, 11.294], [3.173, 10.12, 10.157], [5.011, 7.954, 11.643], [9.555, 10.051, 9.445], [1.372, 5.433, 5.573], [4.016, 4.548, 5.454], [2.956, 5.472, 7.666], [5.168, 4.098, 7.74], [2.117, 0.875, 8.07], [7.816, 2.07, 14.073], [3.246, 7.139, 5.633], [9.157, 5.873, 8.698], [6.64, 4.428, 14.51], [4.291, 7.398, 23.546], [9.838, 4.04, 17.627], [0.793, 10.212, 23.502], [5.889, 4.977, 19.419], [4.274, 3.707, 19.826], [0.793, 3.593, 22.012], [4.293, 8.844, 22.024], [0.982, 2.899, 15.787], [6.045, 5.008, 21.53], [4.124, 2.552, 17.99], [2.615, 4.183, 17.716], [5.532, 6.415, 11.712], [4.292, 3.592, 22.014], [4.264, 6.224, 19.806], [2.414, 1.745, 18.738], [6.045, 10.257, 21.54], [0.792, 4.958, 23.487], [7.79, 10.212, 23.501], [7.795, 4.959, 23.487], [2.543, 5.006, 21.531], [9.584, 8.789, 17.646], [2.776, 6.769, 17.722], [2.554, 5.277, 19.466], [7.79, 2.154, 23.542], [1.527, 5.643, 14.936], [7.79, 7.399, 23.545], [4.278, 9.065, 19.917], [6.042, 6.254, 23.117], [6.341, 5.608, 16.291], [4.29, 2.152, 23.545], [0.793, 8.846, 22.027], [9.367, 10.183, 19.324], [6.178, 10.07, 19.156], [2.543, 2.478, 21.729], [9.543, 7.731, 21.735], [7.792, 8.845, 22.026], [9.541, 10.258, 21.545], [0.002, 4.646, 15.829], [6.042, 7.731, 21.734], [2.542, 10.259, 21.542], [9.542, 6.253, 23.117], [9.541, 1.011, 23.126], [2.542, 6.254, 23.117], [10.342, 1.042, 18.358], [1.099, 7.937, 18.155], [0.792, 2.154, 23.541], [3.07, 5.472, 16.115], [6.042, 1.007, 23.124], [7.774, 4.116, 19.862], [9.59, 4.977, 19.435], [0.821, 3.848, 19.893], [0.85, 6.409, 19.466], [2.469, 9.34, 17.755], [3.862, 1.343, 16.389], [6.112, 6.434, 18.091], [9.541, 2.479, 21.731], [4.296, 10.21, 23.498], [9.225, 4.382, 14.393], [4.293, 4.958, 23.487], [3.789, 3.803, 15.393], [0.838, 9.208, 19.799], [7.759, 9.007, 19.971], [2.746, 2.055, 14.95], [9.543, 5.006, 21.529], [6.04, 2.479, 21.73], [7.791, 3.593, 22.012], [2.543, 7.732, 21.734], [5.697, 3.99, 17.532], [2.795, 10.426, 19.393], [2.542, 1.009, 23.124], [4.739, 1.012, 19.102], [0.792, 7.398, 23.546], [7.636, 0.031, 12.386], [1.474, 1.714, 12.838], [4.658, 1.933, 11.723], [5.53, 8.923, 12.78], [0.833, 2.696, 18.212], [8.687, 6.559, 18.683], [4.546, 7.664, 18.486], [9.96, 10.436, 13.555], [1.811, 0.194, 14.836], [4.3, 9.397, 15.435], [5.582, 9.11, 17.572], [4.731, 6.499, 15.631], [1.188, 5.911, 12.27], [7.75, 0.54, 18.402], [9.211, 0.925, 16.066], [4.867, 3.787, 13.794]]}, "structure_after_r2SCAN": {"cell_angstrom": [10.5, 10.5, 29.0], "elements": "O Si Si O Si Si O O O O O O O O Si Si O Si O O Si O Si O O O O O O O O O Si Si Si Si O Si O O O O O O O O O Si Si Si O O Si O Si Si Si O O Si O Si O O O O O O O O Si O O O O Hf O Hf Hf O O Hf O O Hf O O O O O O O O O Hf O O O O Hf Hf O Hf Hf Hf O O Hf O Hf O O Hf Hf Hf O Hf O Hf Hf O Hf O O O O O O O O O O O O Hf O O Hf O O Hf Hf O O Ba O Mg O Mg O Mg O O Ba O O Ba O Ba Mg", "tags": "0011110101001001111010101000011110000011100111111000010001011110000010012121122121112112222211121212122112222122222112121111111221211112222112121111111111111111", "positions_angstrom": [[3.792, 8.636, 7.841], [7.759, 6.128, 6.108], [9.794, 1.174, 9.621], [3.315, 7.84, 11.485], [10.491, 8.729, 9.104], [2.357, 9.079, 11.062], [2.529, 9.743, 5.912], [3.995, 5.08, 10.003], [0.84, 8.974, 7.715], [9.602, 7.376, 9.173], [9.82, 1.981, 8.243], [0.315, 0.647, 6.223], [1.071, 8.457, 10.29], [5.934, 2.507, 5.817], [5.158, 8.145, 8.582], [7.854, 3.596, 13.711], [7.966, 6.874, 16.013], [3.216, 0.972, 9.26], [4.118, 1.853, 13.519], [5.305, 6.587, 8.2], [1.003, 0.19, 13.402], [7.894, 6.068, 7.719], [4.586, 5.061, 11.538], [7.062, 10.428, 5.771], [7.985, 3.935, 12.105], [6.581, 5.103, 5.659], [7.075, 1.338, 7.969], [5.059, 8.904, 5.534], [7.426, 7.683, 5.699], [5.384, 8.461, 10.125], [1.819, 9.646, 12.449], [6.021, 0.99, 10.635], [8.04, 3.538, 10.552], [0.003, 4.905, 6.246], [1.467, 10.311, 6.996], [2.9, 5.617, 6.041], [6.392, 8.9, 7.839], [5.436, 4.038, 6.125], [3.48, 5.09, 12.699], [5.358, 3.692, 11.836], [0.957, 3.769, 11.157], [0.161, 3.307, 6.093], [8.515, 2.015, 5.92], [6.737, 3.237, 9.62], [0.68, 1.152, 10.429], [10.494, 6.687, 16.669], [2.984, 2.076, 10.502], [9.022, 7.278, 17.167], [6.118, 1.742, 9.22], [7.073, 1.446, 6.351], [10.377, 5.223, 7.845], [4.625, 1.343, 8.549], [3.629, 8.592, 6.205], [8.802, 4.842, 9.892], [6.535, 8.962, 6.2], [9.963, 1.967, 6.623], [4.356, 5.309, 8.464], [8.761, 2.013, 10.551], [9.2, 5.596, 5.525], [1.474, 2.314, 11.269], [3.175, 10.101, 10.131], [4.989, 7.932, 11.63], [9.537, 10.048, 9.42], [1.372, 5.433, 5.573], [4.016, 4.548, 5.454], [2.956, 5.472, 7.666], [5.168, 4.098, 7.74], [2.117, 0.875, 8.07], [7.709, 2.024, 13.96], [3.246, 7.139, 5.633], [9.157, 5.873, 8.698], [6.626, 4.412, 14.45], [4.313, 7.419, 23.459], [9.846, 4.059, 17.557], [0.816, 10.233, 23.414], [5.919, 4.989, 19.334], [4.308, 3.72, 19.743], [0.815, 3.613, 21.924], [4.316, 8.865, 21.937], [0.982, 2.9, 15.758], [6.067, 5.028, 21.442], [4.149, 2.565, 17.948], [2.633, 4.206, 17.644], [5.524, 6.399, 11.685], [4.314, 3.612, 21.926], [4.288, 6.232, 19.711], [2.441, 1.764, 18.67], [6.067, 10.278, 21.452], [0.814, 4.979, 23.399], [7.813, 10.232, 23.414], [7.817, 4.98, 23.399], [2.565, 5.027, 21.443], [9.602, 8.81, 17.543], [2.786, 6.799, 17.629], [2.569, 5.305, 19.391], [7.812, 2.175, 23.455], [1.522, 5.626, 14.867], [7.812, 7.42, 23.458], [4.296, 9.075, 19.822], [6.064, 6.275, 23.029], [6.352, 5.626, 16.214], [4.313, 2.173, 23.457], [0.815, 8.867, 21.939], [9.384, 10.203, 19.246], [6.199, 10.079, 19.082], [2.566, 2.498, 21.642], [9.565, 7.752, 21.648], [7.815, 8.866, 21.938], [9.564, 10.279, 21.458], [-0.008, 4.638, 15.774], [6.064, 7.752, 21.646], [2.564, 10.279, 21.455], [9.564, 6.274, 23.029], [9.563, 1.031, 23.038], [2.564, 6.274, 23.029], [10.359, 1.073, 18.295], [1.106, 7.964, 18.065], [0.815, 2.175, 23.454], [3.072, 5.483, 16.046], [6.064, 1.028, 23.036], [7.802, 4.142, 19.77], [9.612, 5.013, 19.36], [0.845, 3.879, 19.801], [0.868, 6.44, 19.38], [2.475, 9.37, 17.658], [3.889, 1.333, 16.345], [6.144, 6.446, 18.0], [9.564, 2.5, 21.644], [4.319, 10.231, 23.411], [9.209, 4.253, 14.372], [4.316, 4.978, 23.4], [3.765, 3.798, 15.335], [0.858, 9.229, 19.705], [7.785, 9.019, 19.878], [2.745, 2.045, 14.946], [9.566, 5.027, 21.442], [6.063, 2.499, 21.643], [7.814, 3.614, 21.925], [2.565, 7.753, 21.647], [5.722, 4.004, 17.439], [2.811, 10.438, 19.307], [2.565, 1.03, 23.037], [4.767, 1.022, 19.028], [0.815, 7.419, 23.458], [7.637, -0.037, 12.387], [1.44, 1.715, 12.808], [4.663, 1.898, 11.714], [5.488, 8.902, 12.773], [0.862, 2.718, 18.145], [8.708, 6.578, 18.572], [4.573, 7.669, 18.403], [9.954, 10.417, 13.502], [1.785, 0.194, 14.815], [4.273, 9.386, 15.391], [5.611, 9.118, 17.489], [4.735, 6.49, 15.544], [1.195, 5.911, 12.245], [7.764, 0.565, 18.324], [9.199, 1.037, 16.037], [4.857, 3.754, 13.766]]}, "run_times": ["melt and quench of 2 cells with the learned potential PET-MAD, 64 runs (160 atoms): 2,010 to 4,848 s each on 4 vCPUs (AMD EPYC, Intel Xeon).", "r²SCAN relaxation, 128 runs (160 atoms): 110 to 1,041 s each on 16 vCPUs (AMD EPYC, Intel Xeon).", "HSE06 single point, 4 runs (160 atoms): 398 to 559 s each on 16 vCPUs (AMD EPYC)."]}